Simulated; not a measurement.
{"formula": "LaCuO2", "space_group": "R-3m", "property": "point defect", "of": {"defect": "Mg on La's site"}, "method": {"name": "r²SCAN supercell at one k-point, searched from several starting structures in PBEsol, corrected for its size, and set against HSE06's band edges", "program": "VASP 6.6.1, with our DFT code for the band edges and the permittivity, and pydefect 0.10.1 for the correction", "known_error": "Twenty-four acceptors' levels were 0.26 eV from measured ones on average, and mostly too deep, and localised holes were up to 0.8 eV too deep; formation energies were 0.5 eV off for Schottky and Frenkel pairs, nearly all in halides, and a like calculation of neutral oxygen vacancies was 0.8 eV off."}, "notes": ["Charges from +1 to −1 were calculated, in a supercell of 48 atoms whose images lie 9.8 Å apart. There, at one mean-value k-point, away from Γ, VASP relaxed six defect structures with PBEsol, and then, with r²SCAN, the best at each charge that the defect held. A relaxation stops, often at its first step in the second functional, once it is predicted to gain under 4 meV more in the first or 8 meV in the second, and that gain is counted. One that runs out of steps may have up to 50 meV left. The size correction (after Kumagai and Oba) uses a static permittivity of 8.3 to 14.2 by axis.", "Places off the site weren't searched at a charge of −1, and so small an ion may lie lower at one. Only the nearest neighbours are listed, so longer bonds may be left out. HSE06 often makes so wide a gap too narrow, by a few tenths of an eV or, in the widest, by over 2 eV, so levels may lie further from one edge or both than is given, and one just inside the true gap may be missed. The edges' error also passes into the formation energies of charged states, and of those with a shallow or localised carrier.", "The remaining notes are on the crystal's structure and ground state.", "r²SCAN binds monovalent Cu in oxides too weakly against divalent Cu and the metal, by about 0.1 eV for each Cu atom in our test against measurement. So it makes Cu₂O unstable against CuO and Cu, though the real one is stable.", "r²SCAN puts Cu's and Ag's filled d levels too high, so such a compound's gap is typically 0.8 to 1.5 eV too narrow, and can close."], "caution": "Some of these results are doubtful; see the notes after them.", "structure": {"cell": {"a": 3.853, "c": 16.889}, "sites": [["La", "3a", 0, 0, 0], ["Cu", "3b", 0, 0, 0.5], ["O", "6c", 0, 0, 0.3937]], "relaxed_in": "r²SCAN", "starting_structure": "a measured one from the Crystallography Open Database"}, "values": {"host_band_gap_eV": 3.87, "stable_charges": [0, -1], "further_charges_may_be_stable": true, "transition_levels": [{"charges": "0/-1", "above_valence_band_eV": 0.92, "below_conduction_band_eV": 2.95, "kind": "hole localised at the defect"}], "formation_energy_with_fermi_level_at_valence_band_top_eV": {"0": 2.46, "-1": 3.38}, "formation_energy_with_fermi_level_in_mid_gap_eV": 1.45, "growth_for_these_energies": {"favours_the_defect": "most", "chemical_potentials_from_elements_at_0_K_eV": {"Mg": -4.4, "La": -6.98}, "in_equilibrium_with": ["the phases into which the crystal would decompose, in its place", "solid CuO from the Materials Project", "solid MgO from the Materials Project"]}, "unpaired_electrons": {"0": 1, "-1": 0}, "capture_of_a_carrier": {"charge_before": 0, "captures": "electron", "zero_phonon_line_eV": 2.95, "relaxation_energy_eV": 0.63, "mean_phonon_energy_meV": 51, "huang_rhys_factor": 12.4, "classical_barrier_to_nonradiative_capture_eV": 2.13, "emission_peak_if_radiative_eV": 2.32, "emission_width_at_300_K_eV": 0.49}}, "ground_state": {"method": "r²SCAN", "program": "our DFT code", "energy_above_hull_meV_per_atom": 19, "magnetic_order": "none"}, "notes_on_the_results": {"notes": ["Aligned by the mean electrostatic potential, HSE06's valence-band top lies 0.89 eV below r²SCAN's, and its conduction-band bottom 0.22 eV above r²SCAN's, whose gap is 2.75 eV with the supercell's settings. Unless it is said below, a deep level stays put while those edges move, so its depth changes by that edge's shift.", "At the level (0/−1) the hole is localised on a single Cu (one with 2 O neighbours). Its energy is taken from the orbital that it empties, in the distorted cell with that orbital filled, since r²SCAN would spread it out, and moves with the valence-band top from r²SCAN to HSE06. It isn't known whether the defect can turn positive, since no starting structure put a second hole into the first one's distortion.", "At a charge of −1, it has 6 O at 2.27 to 2.29 Å, where La had 6 O at 2.45 Å. At a charge of 0 the defect has the localised hole. 68% of its orbital is on one Cu, with 24% in all on two O nearby. The Cu's 2 bonds to O, of 1.81 Å, shorten by 0.06 Å. The angle between those two bonds closes from 179° to 169°.", "These energies put the crystal 19 meV per atom above its competing phases of other formulas, which is within the functional's error, so it is taken as level with them, which narrows the chemical potentials' range or fixes them.", "At a charge of 0 the defect can capture an electron from the conduction-band bottom, which frees 2.95 eV. The atoms then move, by 3.4 amu^½ Å in mass-weighted distance, and give 0.63 eV to phonons, so the emission peaks at 2.32 eV. Of that relaxation, 0.24 eV is the correction for the cell's size, mostly for the ions' polarisation beyond it. The motion and its forces are only those within the cell. By the forces that set off that motion, the phonons' mean energy is 51 meV, and so the Huang–Rhys factor is 12. That makes the band 0.42 eV wide at half its height in the cold, and 0.49 eV at 300 K. The two states' parabolas cross 2.1 eV up, which is the classical barrier to capture without light. Any error in HSE06's gap passes into these energies. Stiff modes rule the phonons' mean energy, so the Huang–Rhys factor is a lower bound. In our tests in GaN, this method's emission peaks were 0.15 to 0.9 eV too low.", "Much of the conduction-band bottom lies on La, whose 4f levels r²SCAN misplaces, so the defect's levels are less sure than usual.", "By this method a hole also traps itself in the perfect crystal, by 0.42 eV, so no more than the rest of its depth binds it to the defect.", "O₂ is taken as no richer than at 1000 K and 1 bar, and all else is at 0 K. With the Fermi level less than 0.49 eV below the conduction-band bottom its energy is below zero, so it would form until it had pushed the Fermi level back."]}, "run_times": {"this_property": ["Our DFT code, r²SCAN single point (4 atoms, 196 k-points): 6 s on 4 vCPUs (AMD EPYC).", "Our DFT code, HSE06 single point with band energies (4 atoms, 196 k-points, bands at 1 k-point): 17 s on 16 vCPUs (AMD EPYC).", "Our DFT code, r²SCAN single point with band energies (4 atoms, 256 k-points, bands at 4 k-points): 6 s on 4 vCPUs (AMD EPYC).", "Our DFT code, r²SCAN DFPT Γ-point phonons, permittivity and Born charges with their ground state (4 atoms, 196 k-points, further k-points of its own for the field's response): 22 s on 4 vCPUs (AMD EPYC).", "pydefect, finite-size charge corrections, 9 runs: 2 to 4 s each on 4 vCPUs (AMD EPYC), summing to 23 s.", "Its runs, timed or not, include those on the perfect crystal, and any on an element, but not those behind its hull of competing phases."]}}